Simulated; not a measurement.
{"formula": "NpSn2S4", "space_group": "Cmmm", "property": "Mössbauer parameters", "of": {"nucleus": "119Sn"}, "method": {"name": "r²SCAN+rVV10", "program": "dft", "known_error": "In our tests its isomer shifts missed 27 measured ones by 0.12 mm/s on average, and its splittings were typically a quarter off, and too large for tin(II)."}, "notes": ["The parameters are for atoms at rest. Velocities are for the γ ray of 23.87 keV. The splitting has the sign of eQVzz, for the excited level's tabulated quadrupole moment Q of −132 mb (Stone, IAEA, INDC(NDS)-0833, 2021).", "The hyperfine field rests on the calculated magnetic order, leaves out its orbital and dipolar parts, and isn't given as a value. At Sb in Pd₂MnSb it was 15% too large (Phys. Rev. C 13, OSTI 7362589).", "The isomer shift is against CaSnO₃ or SnO₂, from the density at the nucleus by a straight line that is fitted to the measured shifts of 27 sites. How well it ranks similar crystals hasn't been tested.", "Spin–orbit coupling is left out, which can move the gradients at and beside Np and Sn. In our tests it moved some heavy elements' by next to nothing, and Bi's in Bi₂Se₃ by over half.", "The gradients are those of the magnetic state, whose order, uneven filling of the orbitals or slight distortion can give a site a gradient or an asymmetry that the structure's symmetry forbids.", "A range runs over a site's atoms, which the magnetic state makes differ.", "The remaining notes are on the crystal's structure and ground state.", "A partly filled 5f shell has several states in r²SCAN, and a calculation can end in one that is up to 0.1 eV per atom above the lowest, with another gap and another ranking of the magnetic orders.", "The ground state's moments on neptunium are the spins alone, without the orbital moments that spin–orbit coupling brings. The real moments on neptunium, and their order, may be quite different, or they may vanish.", "r²SCAN puts the filled 5f levels of neptunium too high and the empty ones too low, which can close a gap.", "r²SCAN+rVV10 can give a metal moments that are too large, or that the real one lacks, and can choose the wrong order."], "caution": "The crystal's structure or ground state is in some doubt; see the notes after the results.", "values": {"sites": {"Sn": {"isomer_shift_mm_per_s": 3.86, "quadrupole_splitting_mm_per_s": -0.08, "Vzz_1e21_V_per_m2": {"from": 0.96, "to": 1.03}, "asymmetry": 0.23, "Vzz_axis": "at 36° to its shortest bond (to S)", "contact_hyperfine_field_T": null}}}, "structure": {"cell": {"a": 8.136, "b": 11.488, "c": 4.061}, "sites": [["Np", "2a", 0, 0, 0], ["Sn", "4f", 0.25, 0.25, 0.5], ["S", "4h", 0.2222, 0, 0.5], ["S", "4i", 0, 0.2352, 0]], "relaxed_in": "r²SCAN+rVV10", "starting_structure": "a calculated one from the Alexandria database"}, "ground_state": {"method": "r²SCAN+rVV10", "program": "dft", "energy_above_hull_meV_per_atom": 112, "magnetic_order": "antiferromagnetic", "kind_of_order_is_decided_in_this_method": false}, "notes_on_the_results": {"notes": ["At Sn the calculation gives a contact hyperfine field of size 0.0 to 9.0 T.", "By Löwdin's projections, Sn's valence shell holds 1.88 s and 1.60 p electrons, of which the p orbital along the axis of Vzz holds 0.53 electrons, and the two across it 0.53 each on average. These counts move charge from anions to cations, so they compare only between sites with like neighbours, and to about 0.03 electron. In our tests an imbalance of under 0.2 electron followed the gradient poorly. In a few test crystals an s electron was worth about +3.6 mm/s of shift, and a p electron −0.4.", "The remaining notes are on the crystal's structure and ground state.", "The ground state's bands, in r²SCAN+rVV10, touch or overlap only slightly, and that functional can close a real gap.", "Its orders lie further apart than couplings of spins could put them, mostly by their fillings of the 5f orbitals, so the order is in doubt."]}, "run_times": {"this_property": ["r²SCAN+rVV10 single point with electric field gradients, 2 runs (14 atoms, spin-polarised): 76 s (216 k-points) and 2.0 min (520 k-points) on 16 vCPUs (Intel Xeon).", "r²SCAN+rVV10 single point (14 atoms, 216 k-points, spin-polarised): 59 s on 16 vCPUs (Intel Xeon).", "Together these used 68 vCPU-minutes."]}}